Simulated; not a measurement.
{"formula": "Y2ZrS5", "space_group": "Pnma", "property": "orbital make-up of the electronic states", "method": {"name": "r²SCAN, with Löwdin's projections of the states", "program": "our DFT code", "known_error": "In our tests on 61 crystals, our DFT code and VASP agreed within 0.05 eV on a centre and 1 point on a share nine times in ten, but another choice of orbitals often changes a share by 10 to 60% of itself, and typically moves a centre by 0.1 eV, or by 0.3 for an early metal's d and 0.7 for a metal's p."}, "notes": ["Our DFT code projects the states on free atoms' orbitals, made orthogonal by Löwdin's method, and our own script averages over energy, so counts and shares are approximate.", "A shell's centre is the mean energy of the middle 80% of its filled states, over all its element's atoms, and its marks are the means around their 10% and 90% points. Its count includes its share of the bonds, so a formally empty shell has one too.", "Energies are from the valence-band top, and states are counted down to −17 eV. A shell may have gaps between its marks, so its centre is a mean and needn't be a level. Weight in a distant band can pull a mark far out, and the centre too.", "The shares of the highest filled and the lowest empty state are means over any states that are degenerate with them. Those within 0.3 eV can differ, since a flatter band nearby can outweigh that state.", "The rest of the states lies in shells that aren't named, such as most elements' outer s, or in no orbital, as between the atoms. Most metals' empty p shells aren't projected on, so their neighbours' counts and shares take in part of that weight.", "The d shell of Y is wide enough to take in part of the neighbours' states, so its weight in the filled states can be too high.", "The remaining notes are on the crystal's structure and ground state.", "The gap in r²SCAN is typically 20 to 30% too narrow, by our tests."], "structure": {"cell": {"a": 11.599, "b": 7.752, "c": 7.267}, "sites": [["Y", "8d", 0.1791, 0.0026, 0.0201], ["Zr", "4c", 0.494, 0.25, 0.0774], ["S", "4c", 0.208, 0.25, 0.3084], ["S", "4c", 0.3186, 0.25, 0.8305], ["S", "4c", 0.497, 0.25, 0.4487], ["S", "8d", 0.0949, 0.0366, 0.6597]], "relaxed_in": "r²SCAN", "starting_structure": "a calculated one from the Materials Project"}, "values": {"filled_shells": {"Y 4d": {"electrons_per_atom": 1.8, "centre_eV": null, "lower_mark_eV": null, "upper_mark_eV": -1.2}, "Zr 4d": {"electrons_per_atom": 2.6, "centre_eV": null, "lower_mark_eV": null, "upper_mark_eV": -1.1}, "S 3p": {"electrons_per_atom": 4.7, "centre_eV": -2.52, "lower_mark_eV": -4.4, "upper_mark_eV": -0.8}}, "shares_within_0.3_eV_of_the_valence_band_top_percent": {"S 3p": 90, "Zr 4d": 4, "Y 4d": 3, "the rest": 3}, "shares_within_0.3_eV_of_the_conduction_band_bottom_percent": {"Y 4d": 56, "Zr 4d": 23, "S 3p": 10, "the rest": 10}, "shares_of_the_highest_filled_state_percent": {"S 3p": 95, "Y 4d": 2, "Zr 4d": 1, "the rest": 2}, "shares_of_the_lowest_empty_state_percent": {"Y 4d": 69, "Zr 4d": 11, "S 3p": 10, "the rest": 10}}, "ground_state": {"method": "r²SCAN", "program": "our DFT code", "energy_above_hull_meV_per_atom": 0, "magnetic_order": "none"}, "notes_on_the_results": {"notes": ["Part of Y 4d lies far down, among the s bands, which pull its lower mark down to −12.1 eV, and can pull its centre too, which comes out at −3.85 eV, so neither is given as a value.", "Part of Zr 4d lies far down, among the s bands, which pull its lower mark down to −10.0 eV, and can pull its centre too, which comes out at −3.37 eV, so neither is given as a value."]}, "run_times": {"this_property": ["Our DFT code, r²SCAN single point with density of states (32 atoms, 48 k-points, 280-point k-mesh for the density of states): 56 s on 16 vCPUs (AMD EPYC)."]}}